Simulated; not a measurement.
{"material": "amorphous Hf₀.₉Sc₀.₁O₁.₆₇N₀.₁₉ on GaN", "family": "amorphous insulators on GaN and silicon carbide", "design": {"channel": "GaN", "host": "Hf", "guest": "Sc", "share": 0.1, "nitrogen": 0.1}, "what": "one periodic stack of amorphous Hf₀.₉Sc₀.₁O₁.₆₇N₀.₁₉ and GaN(0001), with two interfaces", "formula": "Ga120Hf34Sc4H18N128O71", "method": "Quenched from the melt with the learned potential PET-MAD, and partly relaxed in r²SCAN with the channel's inner planes held. The barriers use this stack's line-up, HSE06 edges for the channel, and dielectric-dependent PBE0 edges for the vibrating glass. The channel is two mirrored halves, whose backs are capped with hydrogen and face each other across a gap.", "check_against_measurements": {"summary": "Barriers for holes were compared with 18 photoemission values from three groups, mostly of simple oxides on GaN. A change of insulator within one group's values was 0.63 eV off, against 1.03 eV for predicting no change, but among the metal oxides alone it was hardly better than predicting no change. Barriers for electrons failed the same check (1.6 eV off, no better than no change), and oxynitrides, the interface's own dipole and the other properties are unchecked.", "properties": {"barrier for holes": {"bar": "missed, with an error in a change of 0.63 eV, where 0.5 was allowed and predicting no change gives 1.03", "least_change_taken_as_resolved": "0.65 eV"}}, "failed": {"barrier for electrons": "an error in a change of 1.63 eV, against a bar of 0.50 and 1.60 for predicting no change"}}, "known_limit": "Against 12 measured cases on GaN and SiC, ten of this method's conduction edges were within about 0.8 eV, as often high as low. MgO's was about 3 eV too low, and that of an oxide of Al and Ti 1.5 eV too high. So a change in the barrier for electrons between insulators was no better than predicting none.", "caveats": ["By our own rule, a cell is partly crystallised if its cations' strongest Bragg peak is over half a perfect crystal's. Glassy ones have 0.15 to 0.4 of it, and some lie between.", "The hybrid's gaps of these glasses can miss those of real films by about 2 eV either way. Silica's is 9.9 eV against a measured 8.9 (Afanas'ev and Stesmans, 2000), and MgO's barriers on GaN are 2.3 eV for holes and 0.1 for electrons, against a measured 1.2 and 2.8 (Supardan and colleagues, 2019)."], "against_photoemission": "This very pair wasn't compared. In the check's HfO₂ on GaN, the barrier for holes is 0.31 eV above the median of 2 series of measurements (whose values span 1.3 eV). Nitrogen moves the valence edge, and this design may miss by another amount.", "quench_ps": 13.8, "partly_crystallised": false, "strongest_bragg_peak_of_the_cations": 0.278, "barriers_ev": {"electrons": 1.713, "holes": 0.379}, "r2scan_gap_at_one_k_point_ev": 1.9, "largest_force_left_ev_angstrom": 0.099, "structure_from_learned_potential": {"lattice_angstrom": [[9.567, 5.524, 0.0], [-9.567, 5.524, 0.0], [0.0, 0.0, 44.466]], "sites_fractional": [["Ga", 0.9963, 0.5, 0.6313], ["Ga", 0.1637, 0.832, 0.6301], ["Ga", 0.9985, 0.9988, 0.6309], ["Ga", 0.1655, 0.3336, 0.6292], ["Ga", 0.3301, 0.6621, 0.6315], ["Ga", 0.33, 0.1639, 0.6306], ["Ga", 0.4962, 0.4994, 0.6328], ["Ga", 0.664, 0.8299, 0.6297], ["Ga", 0.4986, 0.9954, 0.6304], ["Ga", 0.6586, 0.3247, 0.6308], ["Ga", 0.8263, 0.6623, 0.631], ["Ga", 0.8372, 0.1662, 0.6311], ["N", 0.1627, 0.6648, 0.6164], ["N", 0.332, 0.9968, 0.6164], ["N", 0.1642, 0.1644, 0.6163], ["N", 0.3328, 0.4978, 0.6159], ["N", 0.4964, 0.829, 0.6164], ["N", 0.4973, 0.3333, 0.6173], ["N", 0.662, 0.6625, 0.6164], ["N", 0.8325, 0.9978, 0.6163], ["N", 0.6677, 0.1638, 0.6169], ["N", 0.8266, 0.4947, 0.6173], ["N", 0.9944, 0.8297, 0.6172], ["N", 0.9982, 0.3352, 0.6167], ["Ga", 0.1664, 0.6662, 0.5727], ["Ga", 0.3333, 0.9995, 0.5725], ["Ga", 0.1665, 0.1662, 0.5724], ["Ga", 0.3341, 0.5002, 0.5725], ["Ga", 0.4992, 0.8325, 0.5726], ["Ga", 0.4997, 0.3341, 0.573], ["Ga", 0.6657, 0.6656, 0.5726], ["Ga", 0.8334, 0.9998, 0.5725], ["Ga", 0.6671, 0.1664, 0.5727], ["Ga", 0.8326, 0.4993, 0.5729], ["Ga", 0.9992, 0.8329, 0.5728], ["Ga", 0.9996, 0.3339, 0.5725], ["N", 0.0, 0.5, 0.5582], ["N", 0.1667, 0.8333, 0.5582], ["N", 0.0, 0.0, 0.5582], ["N", 0.1667, 0.3333, 0.5582], ["N", 0.3333, 0.6667, 0.5582], ["N", 0.3333, 0.1667, 0.5582], ["N", 0.5, 0.5, 0.5582], ["N", 0.6667, 0.8333, 0.5582], ["N", 0.5, 0.0, 0.5582], ["N", 0.6667, 0.3333, 0.5582], ["N", 0.8333, 0.6667, 0.5582], ["N", 0.8333, 0.1667, 0.5582], ["Ga", 0.0, 0.5, 0.5142], ["Ga", 0.1667, 0.8333, 0.5142], ["Ga", 0.0, 0.0, 0.5142], ["Ga", 0.1667, 0.3333, 0.5142], ["Ga", 0.3333, 0.6667, 0.5142], ["Ga", 0.3333, 0.1667, 0.5142], ["Ga", 0.5, 0.5, 0.5142], ["Ga", 0.6667, 0.8333, 0.5142], ["Ga", 0.5, 0.0, 0.5142], ["Ga", 0.6667, 0.3333, 0.5142], ["Ga", 0.8333, 0.6667, 0.5142], ["Ga", 0.8333, 0.1667, 0.5142], ["N", 0.1667, 0.6667, 0.4998], ["N", 0.3333, 1.0, 0.4998], ["N", 0.1667, 0.1667, 0.4998], ["N", 0.3333, 0.5, 0.4998], ["N", 0.5, 0.8333, 0.4998], ["N", 0.5, 0.3333, 0.4998], ["N", 0.6667, 0.6667, 0.4998], ["N", 0.8333, 1.0, 0.4998], ["N", 0.6667, 0.1667, 0.4998], ["N", 0.8333, 0.5, 0.4998], ["N", 0.0, 0.8333, 0.4998], ["N", 1.0, 0.3333, 0.4998], ["Ga", 0.1667, 0.6667, 0.4558], ["Ga", 0.3333, 1.0, 0.4558], ["Ga", 0.1667, 0.1667, 0.4558], ["Ga", 0.3333, 0.5, 0.4558], ["Ga", 0.5, 0.8333, 0.4558], ["Ga", 0.5, 0.3333, 0.4558], ["Ga", 0.6667, 0.6667, 0.4558], ["Ga", 0.8333, 1.0, 0.4558], ["Ga", 0.6667, 0.1667, 0.4558], ["Ga", 0.8333, 0.5, 0.4558], ["Ga", 0.0, 0.8333, 0.4558], ["Ga", 1.0, 0.3333, 0.4558], ["N", 0.0, 0.5, 0.4414], ["N", 0.1667, 0.8333, 0.4414], ["N", 0.0, 0.0, 0.4414], ["N", 0.1667, 0.3333, 0.4414], ["N", 0.3333, 0.6667, 0.4414], ["N", 0.3333, 0.1667, 0.4414], ["N", 0.5, 0.5, 0.4414], ["N", 0.6667, 0.8333, 0.4414], ["N", 0.5, 0.0, 0.4414], ["N", 0.6667, 0.3333, 0.4414], ["N", 0.8333, 0.6667, 0.4414], ["N", 0.8333, 0.1667, 0.4414], ["Ga", 0.0, 0.5, 0.3974], ["Ga", 0.1667, 0.8333, 0.3974], ["Ga", 0.0, 0.0, 0.3974], ["Ga", 0.1667, 0.3333, 0.3974], ["Ga", 0.3333, 0.6667, 0.3974], ["Ga", 0.3333, 0.1667, 0.3974], ["Ga", 0.5, 0.5, 0.3974], ["Ga", 0.6667, 0.8333, 0.3974], ["Ga", 0.5, 0.0, 0.3974], ["Ga", 0.6667, 0.3333, 0.3974], ["Ga", 0.8333, 0.6667, 0.3974], ["Ga", 0.8333, 0.1667, 0.3974], ["N", 0.1667, 0.6667, 0.383], ["N", 0.3333, 1.0, 0.383], ["N", 0.1667, 0.1667, 0.383], ["N", 0.3333, 0.5, 0.383], ["N", 0.5, 0.8333, 0.383], ["N", 0.5, 0.3333, 0.383], ["N", 0.6667, 0.6667, 0.383], ["N", 0.8333, 1.0, 0.383], ["N", 0.6667, 0.1667, 0.383], ["N", 0.8333, 0.5, 0.383], ["N", 0.0, 0.8333, 0.383], ["N", 1.0, 0.3333, 0.383], ["H", 0.3333, 1.0, 0.36], ["H", 0.1667, 0.1667, 0.36], ["H", 0.3333, 0.5, 0.36], ["H", 0.5, 0.8333, 0.36], ["H", 0.6667, 0.6667, 0.36], ["H", 0.6667, 0.1667, 0.36], ["H", 0.8333, 0.5, 0.36], ["H", 0.0, 0.8333, 0.36], ["H", 1.0, 0.3333, 0.36], ["Ga", 0.0014, 0.5005, 0.9998], ["Ga", 0.1641, 0.8281, 1.0], ["Ga", 0.9966, 0.9983, 0.0004], ["Ga", 0.161, 0.3331, 0.9986], ["Ga", 0.3326, 0.6661, 0.9991], ["Ga", 0.3323, 0.1631, 0.001], ["Ga", 0.4971, 0.498, 0.0011], ["Ga", 0.6657, 0.8295, 0.004], ["Ga", 0.4975, 0.9954, 0.0018], ["Ga", 0.6642, 0.3288, 0.0006], ["Ga", 0.8298, 0.6621, 0.9996], ["Ga", 0.8305, 0.1654, 0.0007], ["N", 0.1661, 0.6646, 0.0148], ["N", 0.3283, 0.9956, 0.0147], ["N", 0.1663, 0.1674, 0.0136], ["N", 0.3297, 0.4965, 0.0137], ["N", 0.4981, 0.8305, 0.0156], ["N", 0.4982, 0.3312, 0.0143], ["N", 0.6653, 0.6606, 0.0156], ["N", 0.8322, 0.0006, 0.0155], ["N", 0.665, 0.1649, 0.015], ["N", 0.8318, 0.4966, 0.0135], ["N", 0.9965, 0.8295, 0.014], ["N", 0.9971, 0.3321, 0.0144], ["Ga", 0.167, 0.6665, 0.0584], ["Ga", 0.3322, 0.9991, 0.0587], ["Ga", 0.1667, 0.1673, 0.058], ["Ga", 0.3325, 0.4995, 0.058], ["Ga", 0.4991, 0.8326, 0.059], ["Ga", 0.4999, 0.3332, 0.0586], ["Ga", 0.667, 0.6654, 0.0592], ["Ga", 0.8338, 0.0008, 0.059], ["Ga", 0.6669, 0.1666, 0.0588], ["Ga", 0.8337, 0.4999, 0.0581], ["Ga", 0.9997, 0.8328, 0.0582], ["Ga", 0.0, 0.3334, 0.0583], ["N", 0.0, 0.5, 0.0728], ["N", 0.1667, 0.8333, 0.0728], ["N", 0.0, 0.0, 0.0728], ["N", 0.1667, 0.3333, 0.0728], ["N", 0.3333, 0.6667, 0.0728], ["N", 0.3333, 0.1667, 0.0728], ["N", 0.5, 0.5, 0.0728], ["N", 0.6667, 0.8333, 0.0728], ["N", 0.5, 0.0, 0.0728], ["N", 0.6667, 0.3333, 0.0728], ["N", 0.8333, 0.6667, 0.0728], ["N", 0.8333, 0.1667, 0.0728], ["Ga", 0.0, 0.5, 0.1168], ["Ga", 0.1667, 0.8333, 0.1168], ["Ga", 0.0, 0.0, 0.1168], ["Ga", 0.1667, 0.3333, 0.1168], ["Ga", 0.3333, 0.6667, 0.1168], ["Ga", 0.3333, 0.1667, 0.1168], ["Ga", 0.5, 0.5, 0.1168], ["Ga", 0.6667, 0.8333, 0.1168], ["Ga", 0.5, 0.0, 0.1168], ["Ga", 0.6667, 0.3333, 0.1168], ["Ga", 0.8333, 0.6667, 0.1168], ["Ga", 0.8333, 0.1667, 0.1168], ["N", 0.1667, 0.6667, 0.1312], ["N", 0.3333, 1.0, 0.1312], ["N", 0.1667, 0.1667, 0.1312], ["N", 0.3333, 0.5, 0.1312], ["N", 0.5, 0.8333, 0.1312], ["N", 0.5, 0.3333, 0.1312], ["N", 0.6667, 0.6667, 0.1312], ["N", 0.8333, 1.0, 0.1312], ["N", 0.6667, 0.1667, 0.1312], ["N", 0.8333, 0.5, 0.1312], ["N", 0.0, 0.8333, 0.1312], ["N", 1.0, 0.3333, 0.1312], ["Ga", 0.1667, 0.6667, 0.1752], ["Ga", 0.3333, 1.0, 0.1752], ["Ga", 0.1667, 0.1667, 0.1752], ["Ga", 0.3333, 0.5, 0.1752], ["Ga", 0.5, 0.8333, 0.1752], ["Ga", 0.5, 0.3333, 0.1752], ["Ga", 0.6667, 0.6667, 0.1752], ["Ga", 0.8333, 1.0, 0.1752], ["Ga", 0.6667, 0.1667, 0.1752], ["Ga", 0.8333, 0.5, 0.1752], ["Ga", 0.0, 0.8333, 0.1752], ["Ga", 1.0, 0.3333, 0.1752], ["N", 0.0, 0.5, 0.1896], ["N", 0.1667, 0.8333, 0.1896], ["N", 0.0, 0.0, 0.1896], ["N", 0.1667, 0.3333, 0.1896], ["N", 0.3333, 0.6667, 0.1896], ["N", 0.3333, 0.1667, 0.1896], ["N", 0.5, 0.5, 0.1896], ["N", 0.6667, 0.8333, 0.1896], ["N", 0.5, 0.0, 0.1896], ["N", 0.6667, 0.3333, 0.1896], ["N", 0.8333, 0.6667, 0.1896], ["N", 0.8333, 0.1667, 0.1896], ["Ga", 0.0, 0.5, 0.2336], ["Ga", 0.1667, 0.8333, 0.2336], ["Ga", 0.0, 0.0, 0.2336], ["Ga", 0.1667, 0.3333, 0.2336], ["Ga", 0.3333, 0.6667, 0.2336], ["Ga", 0.3333, 0.1667, 0.2336], ["Ga", 0.5, 0.5, 0.2336], ["Ga", 0.6667, 0.8333, 0.2336], ["Ga", 0.5, 0.0, 0.2336], ["Ga", 0.6667, 0.3333, 0.2336], ["Ga", 0.8333, 0.6667, 0.2336], ["Ga", 0.8333, 0.1667, 0.2336], ["N", 0.1667, 0.6667, 0.248], ["N", 0.3333, 1.0, 0.248], ["N", 0.1667, 0.1667, 0.248], ["N", 0.3333, 0.5, 0.248], ["N", 0.5, 0.8333, 0.248], ["N", 0.5, 0.3333, 0.248], ["N", 0.6667, 0.6667, 0.248], ["N", 0.8333, 1.0, 0.248], ["N", 0.6667, 0.1667, 0.248], ["N", 0.8333, 0.5, 0.248], ["N", 0.0, 0.8333, 0.248], ["N", 1.0, 0.3333, 0.248], ["H", 0.3333, 1.0, 0.271], ["H", 0.1667, 0.1667, 0.271], ["H", 0.3333, 0.5, 0.271], ["H", 0.5, 0.8333, 0.271], ["H", 0.6667, 0.6667, 0.271], ["H", 0.6667, 0.1667, 0.271], ["H", 0.8333, 0.5, 0.271], ["H", 0.0, 0.8333, 0.271], ["H", 1.0, 0.3333, 0.271], ["O", 0.4676, 0.6246, 0.7277], ["Hf", 0.6315, 0.4032, 0.7628], ["O", 0.857, 0.5317, 0.7818], ["O", 0.1627, 0.3285, 0.6708], ["O", 0.0989, 0.5008, 0.9029], ["N", 0.4291, 0.4721, 0.8495], ["O", 0.8539, 0.8021, 0.7204], ["Hf", 0.6476, 0.4933, 0.9332], ["O", 0.2653, 0.0031, 0.7227], ["Hf", 0.6544, 0.6829, 0.7021], ["N", 0.0537, 0.7144, 0.7304], ["N", 0.9905, 0.997, 0.9581], ["Hf", 0.9627, 0.3387, 0.9299], ["O", 0.8759, 0.1238, 0.7297], ["N", 0.34, 0.6718, 0.9573], ["N", 0.2646, 0.0289, 0.7855], ["O", 0.5145, 0.7111, 0.7869], ["Hf", 0.5056, 0.6898, 0.934], ["O", 0.0788, 0.8061, 0.826], ["Hf", 0.9474, 0.5244, 0.8717], ["Sc", 0.6882, 0.0052, 0.6934], ["O", 0.669, 0.8765, 0.8657], ["O", 0.8065, 0.3715, 0.7339], ["Hf", 0.4778, 0.8781, 0.8801], ["O", 0.1366, 0.5054, 0.7241], ["Hf", 0.286, 0.5335, 0.8587], ["O", 0.139, 0.7987, 0.9581], ["O", 0.9693, 0.1005, 0.8281], ["Sc", 0.1568, 0.8947, 0.8724], ["O", 0.2968, 0.8461, 0.9015], ["O", 0.223, 0.3002, 0.724], ["Hf", 0.1987, 0.68, 0.9297], ["O", 0.3387, 0.7964, 0.7279], ["O", 0.6807, 0.5244, 0.725], ["O", 0.826, 0.6104, 0.8538], ["O", 0.6067, 0.0447, 0.8364], ["O", 0.559, 0.0913, 0.8968], ["O", 0.0619, 0.04, 0.7318], ["O", 0.343, 0.1528, 0.671], ["O", 0.4923, 0.0165, 0.9616], ["Sc", 0.8613, 0.9413, 0.7509], ["Hf", 0.0535, 0.1336, 0.8705], ["Hf", 0.1656, 0.6653, 0.6953], ["O", 0.1099, 0.3294, 0.8546], ["O", 0.5947, 0.0583, 0.7286], ["O", 0.8237, 0.6461, 0.9563], ["Hf", 0.07, 0.2966, 0.808], ["O", 0.0163, 0.7098, 0.9005], ["Hf", 0.1702, 0.1665, 0.9376], ["O", 0.8214, 0.3651, 0.9031], ["O", 0.3345, 0.9397, 0.8454], ["O", 0.2198, 0.119, 0.8498], ["O", 0.8548, 0.3617, 0.8444], ["O", 0.6496, 0.552, 0.7916], ["Hf", 0.2781, 0.1843, 0.7515], ["Hf", 0.5037, 0.8118, 0.7512], ["O", 0.7078, 0.9868, 0.7798], ["O", 0.9734, 0.9156, 0.86], ["Hf", 0.4994, 0.1521, 0.9345], ["Hf", 0.6737, 0.2204, 0.8615], ["O", 0.9762, 0.5176, 0.6739], ["Hf", 0.0486, 0.8796, 0.7044], ["O", 0.641, 0.3231, 0.9581], ["O", 0.8615, 0.154, 0.6727], ["O", 0.9288, 0.8624, 0.7855], ["O", 0.5137, 0.516, 0.9583], ["O", 0.0189, 0.0096, 0.6735], ["O", 0.8271, 0.1652, 0.9581], ["Hf", 0.7917, 0.4734, 0.6953], ["O", 0.6752, 0.8178, 0.9631], ["Hf", 0.4606, 0.124, 0.698], ["O", 0.599, 0.8896, 0.9182], ["Sc", 0.4508, 0.5103, 0.8029], ["O", 0.5195, 0.3242, 0.9063], ["N", 0.302, 0.634, 0.6726], ["O", 0.646, 0.3076, 0.6745], ["O", 0.3344, 0.1658, 0.9576], ["N", 0.5247, 0.2433, 0.8424], ["O", 0.6201, 0.2182, 0.782], ["Hf", 0.0049, 0.5204, 0.756], ["O", 0.1578, 0.6717, 0.7813], ["O", 0.2476, 0.4791, 0.809], ["O", 0.6294, 0.6212, 0.9044], ["O", 0.1461, 0.821, 0.6721], ["O", 0.9481, 0.326, 0.7784], ["Hf", 0.8015, 0.9844, 0.9358], ["O", 0.8481, 0.8599, 0.911], ["Hf", 0.4023, 0.2979, 0.8673], ["Hf", 0.6152, 0.8618, 0.8201], ["O", 0.7954, 0.6391, 0.6729], ["O", 0.9506, 0.1535, 0.9079], ["O", 0.1404, 0.9976, 0.9097], ["O", 0.1297, 0.6012, 0.8491], ["O", 0.1385, 0.1843, 0.7853], ["Hf", 0.453, 0.0881, 0.8102], ["O", 0.4903, 0.5191, 0.6752], ["O", 0.4245, 0.3436, 0.7778], ["O", 0.48, 0.2507, 0.7325], ["O", 0.6734, 0.8617, 0.7269], ["N", 0.4136, 0.7444, 0.8407], ["Hf", 0.313, 0.4896, 0.6991], ["O", 0.4124, 0.894, 0.7859], ["O", 0.0158, 0.4985, 0.9581], ["O", 0.7258, 0.7595, 0.8258], ["O", 0.6698, 0.8305, 0.6713], ["O", 0.2358, 0.2639, 0.8978], ["Hf", 0.2364, 0.8575, 0.7558], ["Hf", 0.8445, 0.6722, 0.8086], ["Hf", 0.7663, 0.7614, 0.8706], ["O", 0.3809, 0.6599, 0.8972], ["Hf", 0.0369, 0.1728, 0.6991], ["O", 0.5231, 0.0086, 0.6721], ["Hf", 0.9906, 0.8265, 0.9347], ["Hf", 0.2502, 0.757, 0.821], ["O", 0.132, 0.3129, 0.9564], ["Hf", 0.0894, 0.0018, 0.8117], ["Hf", 0.7523, 0.1728, 0.7579]]}, "structure_after_r2scan": {"lattice_angstrom": [[9.567, 5.524, 0.0], [-9.567, 5.524, 0.0], [0.0, 0.0, 44.466]], "sites_fractional": [["Ga", 0.0001, 0.5031, 0.6313], ["Ga", 0.167, 0.8346, 0.63], ["Ga", 0.0023, 0.002, 0.6311], ["Ga", 0.1693, 0.3364, 0.6292], ["Ga", 0.3338, 0.6651, 0.6315], ["Ga", 0.3344, 0.1668, 0.6306], ["Ga", 0.5001, 0.5024, 0.6327], ["Ga", 0.6676, 0.8327, 0.6297], ["Ga", 0.5024, 0.9986, 0.6304], ["Ga", 0.6631, 0.3282, 0.631], ["Ga", 0.8297, 0.6652, 0.6309], ["Ga", 0.8407, 0.1686, 0.631], ["N", 0.1659, 0.6674, 0.6163], ["N", 0.3353, 0.9994, 0.6163], ["N", 0.168, 0.167, 0.6163], ["N", 0.3364, 0.5003, 0.6158], ["N", 0.5002, 0.8322, 0.6163], ["N", 0.5014, 0.3363, 0.6173], ["N", 0.6653, 0.6653, 0.6163], ["N", 0.8362, 0.0003, 0.6162], ["N", 0.6712, 0.167, 0.6168], ["N", 0.8304, 0.4976, 0.6172], ["N", 0.9978, 0.8327, 0.6172], ["N", 0.0019, 0.3381, 0.6167], ["Ga", 0.1667, 0.6665, 0.5728], ["Ga", 0.3337, 0.9998, 0.5726], ["Ga", 0.1668, 0.1665, 0.5726], ["Ga", 0.3344, 0.5004, 0.5726], ["Ga", 0.4996, 0.8329, 0.5727], ["Ga", 0.5002, 0.3345, 0.5731], ["Ga", 0.6659, 0.6659, 0.5727], ["Ga", 0.8338, 1.0, 0.5726], ["Ga", 0.6675, 0.1668, 0.5728], ["Ga", 0.8329, 0.4995, 0.573], ["Ga", 0.9994, 0.8332, 0.5729], ["Ga", 0.0, 0.3342, 0.5727], ["N", 0.0, 0.5, 0.5582], ["N", 0.1667, 0.8333, 0.5582], ["N", 0.0, 0.0, 0.5582], ["N", 0.1667, 0.3333, 0.5582], ["N", 0.3333, 0.6667, 0.5582], ["N", 0.3333, 0.1667, 0.5582], ["N", 0.5, 0.5, 0.5582], ["N", 0.6667, 0.8333, 0.5582], ["N", 0.5, 0.0, 0.5582], ["N", 0.6667, 0.3333, 0.5582], ["N", 0.8333, 0.6667, 0.5582], ["N", 0.8333, 0.1667, 0.5582], ["Ga", 0.0, 0.5, 0.5142], ["Ga", 0.1667, 0.8333, 0.5142], ["Ga", 0.0, 0.0, 0.5142], ["Ga", 0.1667, 0.3333, 0.5142], ["Ga", 0.3333, 0.6667, 0.5142], ["Ga", 0.3333, 0.1667, 0.5142], ["Ga", 0.5, 0.5, 0.5142], ["Ga", 0.6667, 0.8333, 0.5142], ["Ga", 0.5, 0.0, 0.5142], ["Ga", 0.6667, 0.3333, 0.5142], ["Ga", 0.8333, 0.6667, 0.5142], ["Ga", 0.8333, 0.1667, 0.5142], ["N", 0.1667, 0.6667, 0.4998], ["N", 0.3333, 1.0, 0.4998], ["N", 0.1667, 0.1667, 0.4998], ["N", 0.3333, 0.5, 0.4998], ["N", 0.5, 0.8333, 0.4998], ["N", 0.5, 0.3333, 0.4998], ["N", 0.6667, 0.6667, 0.4998], ["N", 0.8333, 1.0, 0.4998], ["N", 0.6667, 0.1667, 0.4998], ["N", 0.8333, 0.5, 0.4998], ["N", 0.0, 0.8333, 0.4998], ["N", 1.0, 0.3333, 0.4998], ["Ga", 0.1667, 0.6667, 0.4558], ["Ga", 0.3333, 1.0, 0.4558], ["Ga", 0.1667, 0.1667, 0.4558], ["Ga", 0.3333, 0.5, 0.4558], ["Ga", 0.5, 0.8333, 0.4558], ["Ga", 0.5, 0.3333, 0.4558], ["Ga", 0.6667, 0.6667, 0.4558], ["Ga", 0.8333, 1.0, 0.4558], ["Ga", 0.6667, 0.1667, 0.4558], ["Ga", 0.8333, 0.5, 0.4558], ["Ga", 0.0, 0.8333, 0.4558], ["Ga", 1.0, 0.3333, 0.4558], ["N", 0.0, 0.5, 0.4414], ["N", 0.1667, 0.8333, 0.4414], ["N", 0.0, 0.0, 0.4414], ["N", 0.1667, 0.3333, 0.4414], ["N", 0.3333, 0.6667, 0.4414], ["N", 0.3333, 0.1667, 0.4414], ["N", 0.5, 0.5, 0.4414], ["N", 0.6667, 0.8333, 0.4414], ["N", 0.5, 0.0, 0.4414], ["N", 0.6667, 0.3333, 0.4414], ["N", 0.8333, 0.6667, 0.4414], ["N", 0.8333, 0.1667, 0.4414], ["Ga", 0.0, 0.5, 0.3974], ["Ga", 0.1667, 0.8333, 0.3974], ["Ga", 0.0, 0.0, 0.3974], ["Ga", 0.1667, 0.3333, 0.3974], ["Ga", 0.3333, 0.6667, 0.3974], ["Ga", 0.3333, 0.1667, 0.3974], ["Ga", 0.5, 0.5, 0.3974], ["Ga", 0.6667, 0.8333, 0.3974], ["Ga", 0.5, 0.0, 0.3974], ["Ga", 0.6667, 0.3333, 0.3974], ["Ga", 0.8333, 0.6667, 0.3974], ["Ga", 0.8333, 0.1667, 0.3974], ["N", 0.1667, 0.6667, 0.383], ["N", 0.3333, 1.0, 0.383], ["N", 0.1667, 0.1667, 0.383], ["N", 0.3333, 0.5, 0.383], ["N", 0.5, 0.8333, 0.383], ["N", 0.5, 0.3333, 0.383], ["N", 0.6667, 0.6667, 0.383], ["N", 0.8333, 1.0, 0.383], ["N", 0.6667, 0.1667, 0.383], ["N", 0.8333, 0.5, 0.383], ["N", 0.0, 0.8333, 0.383], ["N", 1.0, 0.3333, 0.383], ["H", 0.3333, 1.0, 0.36], ["H", 0.1667, 0.1667, 0.36], ["H", 0.3333, 0.5, 0.36], ["H", 0.5, 0.8333, 0.36], ["H", 0.6667, 0.6667, 0.36], ["H", 0.6667, 0.1667, 0.36], ["H", 0.8333, 0.5, 0.36], ["H", 0.0, 0.8333, 0.36], ["H", 1.0, 0.3333, 0.36], ["Ga", 0.0028, 0.5025, 0.9994], ["Ga", 0.1655, 0.8301, 0.9999], ["Ga", 0.9986, 0.0011, 1.0], ["Ga", 0.163, 0.3353, 0.9986], ["Ga", 0.3342, 0.6688, 0.9986], ["Ga", 0.3341, 0.1656, 0.0007], ["Ga", 0.4984, 0.5007, 0.0008], ["Ga", 0.6674, 0.8323, 0.0036], ["Ga", 0.4992, 0.998, 0.0013], ["Ga", 0.6661, 0.3315, 0.0003], ["Ga", 0.8317, 0.6649, 0.9994], ["Ga", 0.8319, 0.168, 0.0003], ["N", 0.1674, 0.6665, 0.0147], ["N", 0.3299, 0.9979, 0.0145], ["N", 0.1683, 0.1697, 0.0137], ["N", 0.3313, 0.4991, 0.0137], ["N", 0.4999, 0.8332, 0.0154], ["N", 0.4998, 0.3338, 0.0141], ["N", 0.6669, 0.6632, 0.0154], ["N", 0.8339, 0.0032, 0.0153], ["N", 0.6666, 0.1675, 0.0149], ["N", 0.8335, 0.4991, 0.0134], ["N", 0.9981, 0.8317, 0.0139], ["N", 0.9986, 0.3342, 0.0143], ["Ga", 0.167, 0.6666, 0.0582], ["Ga", 0.3324, 0.9993, 0.0584], ["Ga", 0.167, 0.1676, 0.0579], ["Ga", 0.3325, 0.4998, 0.0578], ["Ga", 0.4992, 0.833, 0.0588], ["Ga", 0.5, 0.3334, 0.0583], ["Ga", 0.6671, 0.6657, 0.0589], ["Ga", 0.834, 0.0012, 0.0588], ["Ga", 0.667, 0.1668, 0.0586], ["Ga", 0.8338, 0.5001, 0.0579], ["Ga", 0.9997, 0.8329, 0.058], ["Ga", 0.0001, 0.3336, 0.0581], ["N", 0.0, 0.5, 0.0728], ["N", 0.1667, 0.8333, 0.0728], ["N", 0.0, 0.0, 0.0728], ["N", 0.1667, 0.3333, 0.0728], ["N", 0.3333, 0.6667, 0.0728], ["N", 0.3333, 0.1667, 0.0728], ["N", 0.5, 0.5, 0.0728], ["N", 0.6667, 0.8333, 0.0728], ["N", 0.5, 0.0, 0.0728], ["N", 0.6667, 0.3333, 0.0728], ["N", 0.8333, 0.6667, 0.0728], ["N", 0.8333, 0.1667, 0.0728], ["Ga", 0.0, 0.5, 0.1168], ["Ga", 0.1667, 0.8333, 0.1168], ["Ga", 0.0, 0.0, 0.1168], ["Ga", 0.1667, 0.3333, 0.1168], ["Ga", 0.3333, 0.6667, 0.1168], ["Ga", 0.3333, 0.1667, 0.1168], ["Ga", 0.5, 0.5, 0.1168], ["Ga", 0.6667, 0.8333, 0.1168], ["Ga", 0.5, 0.0, 0.1168], ["Ga", 0.6667, 0.3333, 0.1168], ["Ga", 0.8333, 0.6667, 0.1168], ["Ga", 0.8333, 0.1667, 0.1168], ["N", 0.1667, 0.6667, 0.1312], ["N", 0.3333, 1.0, 0.1312], ["N", 0.1667, 0.1667, 0.1312], ["N", 0.3333, 0.5, 0.1312], ["N", 0.5, 0.8333, 0.1312], ["N", 0.5, 0.3333, 0.1312], ["N", 0.6667, 0.6667, 0.1312], ["N", 0.8333, 1.0, 0.1312], ["N", 0.6667, 0.1667, 0.1312], ["N", 0.8333, 0.5, 0.1312], ["N", 0.0, 0.8333, 0.1312], ["N", 1.0, 0.3333, 0.1312], ["Ga", 0.1667, 0.6667, 0.1752], ["Ga", 0.3333, 1.0, 0.1752], ["Ga", 0.1667, 0.1667, 0.1752], ["Ga", 0.3333, 0.5, 0.1752], ["Ga", 0.5, 0.8333, 0.1752], ["Ga", 0.5, 0.3333, 0.1752], ["Ga", 0.6667, 0.6667, 0.1752], ["Ga", 0.8333, 1.0, 0.1752], ["Ga", 0.6667, 0.1667, 0.1752], ["Ga", 0.8333, 0.5, 0.1752], ["Ga", 0.0, 0.8333, 0.1752], ["Ga", 1.0, 0.3333, 0.1752], ["N", 0.0, 0.5, 0.1896], ["N", 0.1667, 0.8333, 0.1896], ["N", 0.0, 0.0, 0.1896], ["N", 0.1667, 0.3333, 0.1896], ["N", 0.3333, 0.6667, 0.1896], ["N", 0.3333, 0.1667, 0.1896], ["N", 0.5, 0.5, 0.1896], ["N", 0.6667, 0.8333, 0.1896], ["N", 0.5, 0.0, 0.1896], ["N", 0.6667, 0.3333, 0.1896], ["N", 0.8333, 0.6667, 0.1896], ["N", 0.8333, 0.1667, 0.1896], ["Ga", 0.0, 0.5, 0.2336], ["Ga", 0.1667, 0.8333, 0.2336], ["Ga", 0.0, 0.0, 0.2336], ["Ga", 0.1667, 0.3333, 0.2336], ["Ga", 0.3333, 0.6667, 0.2336], ["Ga", 0.3333, 0.1667, 0.2336], ["Ga", 0.5, 0.5, 0.2336], ["Ga", 0.6667, 0.8333, 0.2336], ["Ga", 0.5, 0.0, 0.2336], ["Ga", 0.6667, 0.3333, 0.2336], ["Ga", 0.8333, 0.6667, 0.2336], ["Ga", 0.8333, 0.1667, 0.2336], ["N", 0.1667, 0.6667, 0.248], ["N", 0.3333, 1.0, 0.248], ["N", 0.1667, 0.1667, 0.248], ["N", 0.3333, 0.5, 0.248], ["N", 0.5, 0.8333, 0.248], ["N", 0.5, 0.3333, 0.248], ["N", 0.6667, 0.6667, 0.248], ["N", 0.8333, 1.0, 0.248], ["N", 0.6667, 0.1667, 0.248], ["N", 0.8333, 0.5, 0.248], ["N", 0.0, 0.8333, 0.248], ["N", 1.0, 0.3333, 0.248], ["H", 0.3333, 1.0, 0.271], ["H", 0.1667, 0.1667, 0.271], ["H", 0.3333, 0.5, 0.271], ["H", 0.5, 0.8333, 0.271], ["H", 0.6667, 0.6667, 0.271], ["H", 0.6667, 0.1667, 0.271], ["H", 0.8333, 0.5, 0.271], ["H", 0.0, 0.8333, 0.271], ["H", 1.0, 0.3333, 0.271], ["O", 0.4771, 0.633, 0.7274], ["Hf", 0.6431, 0.4117, 0.7628], ["O", 0.8681, 0.5419, 0.7814], ["O", 0.1719, 0.3351, 0.6704], ["O", 0.1049, 0.5067, 0.9028], ["N", 0.4379, 0.4787, 0.8493], ["O", 0.8646, 0.8109, 0.72], ["Hf", 0.6518, 0.5007, 0.9334], ["O", 0.2759, 0.0101, 0.7225], ["Hf", 0.6644, 0.6903, 0.7024], ["N", 0.064, 0.7223, 0.7302], ["N", 0.996, 0.0024, 0.9579], ["Hf", 0.9692, 0.3441, 0.9296], ["O", 0.885, 0.1311, 0.7293], ["N", 0.3451, 0.6798, 0.957], ["N", 0.2765, 0.0379, 0.785], ["O", 0.5274, 0.7205, 0.7867], ["Hf", 0.5109, 0.6972, 0.9336], ["O", 0.0911, 0.817, 0.8258], ["Hf", 0.9571, 0.5306, 0.8714], ["Sc", 0.6977, 0.0115, 0.6935], ["O", 0.6809, 0.8872, 0.8654], ["O", 0.8171, 0.3798, 0.7337], ["Hf", 0.4868, 0.8882, 0.8796], ["O", 0.1449, 0.5116, 0.7237], ["Hf", 0.2967, 0.5413, 0.8587], ["O", 0.1438, 0.8044, 0.9581], ["O", 0.9811, 0.1091, 0.8274], ["Sc", 0.1658, 0.9018, 0.8723], ["O", 0.3043, 0.8545, 0.9013], ["O", 0.2347, 0.3071, 0.7233], ["Hf", 0.2042, 0.6876, 0.9292], ["O", 0.3501, 0.8047, 0.7275], ["O", 0.6899, 0.5323, 0.7247], ["O", 0.8382, 0.62, 0.8537], ["O", 0.6169, 0.0543, 0.8366], ["O", 0.5662, 0.0997, 0.8967], ["O", 0.0725, 0.049, 0.7316], ["O", 0.3556, 0.1589, 0.6707], ["O", 0.4986, 0.024, 0.9613], ["Sc", 0.8722, 0.95, 0.7508], ["Hf", 0.0628, 0.1417, 0.8701], ["Hf", 0.1754, 0.6718, 0.6954], ["O", 0.1184, 0.3375, 0.8542], ["O", 0.6076, 0.0693, 0.7282], ["O", 0.8285, 0.6532, 0.9564], ["Hf", 0.0827, 0.3063, 0.8077], ["O", 0.0248, 0.7169, 0.9005], ["Hf", 0.1757, 0.1729, 0.9371], ["O", 0.8284, 0.3675, 0.9021], ["O", 0.3457, 0.9472, 0.8455], ["O", 0.2292, 0.1254, 0.8497], ["O", 0.8642, 0.3714, 0.8435], ["O", 0.6612, 0.5608, 0.7913], ["Hf", 0.2906, 0.1939, 0.7514], ["Hf", 0.5142, 0.8194, 0.7511], ["O", 0.7202, 0.997, 0.7795], ["O", 0.9813, 0.9231, 0.8598], ["Hf", 0.5051, 0.1589, 0.9343], ["Hf", 0.6841, 0.2306, 0.8617], ["O", 0.9841, 0.5241, 0.6735], ["Hf", 0.0604, 0.888, 0.7047], ["O", 0.6467, 0.33, 0.958], ["O", 0.87, 0.1579, 0.6719], ["O", 0.94, 0.8709, 0.7853], ["O", 0.5161, 0.522, 0.9582], ["O", 0.0285, 0.0167, 0.6732], ["O", 0.8324, 0.1706, 0.9578], ["Hf", 0.8014, 0.4809, 0.6955], ["O", 0.6799, 0.825, 0.9629], ["Hf", 0.4719, 0.1308, 0.6984], ["O", 0.6062, 0.8969, 0.9177], ["Sc", 0.4636, 0.5203, 0.8027], ["O", 0.5272, 0.3319, 0.9064], ["N", 0.3119, 0.641, 0.6725], ["O", 0.6574, 0.315, 0.6744], ["O", 0.3388, 0.1721, 0.9575], ["N", 0.5362, 0.254, 0.8421], ["O", 0.6308, 0.2264, 0.7818], ["Hf", 0.0158, 0.5292, 0.7562], ["O", 0.1692, 0.6795, 0.781], ["O", 0.2593, 0.4892, 0.8087], ["O", 0.6372, 0.6284, 0.9045], ["O", 0.1528, 0.8257, 0.6718], ["O", 0.9599, 0.334, 0.778], ["Hf", 0.8072, 0.9903, 0.9352], ["O", 0.8548, 0.8658, 0.9109], ["Hf", 0.4115, 0.3052, 0.8673], ["Hf", 0.6269, 0.8716, 0.8201], ["O", 0.8021, 0.6444, 0.6725], ["O", 0.9599, 0.1603, 0.9079], ["O", 0.1471, 0.005, 0.9094], ["O", 0.1399, 0.6097, 0.8488], ["O", 0.1512, 0.1946, 0.7849], ["Hf", 0.4638, 0.0972, 0.8102], ["O", 0.4987, 0.5248, 0.6748], ["O", 0.4365, 0.3543, 0.7772], ["O", 0.492, 0.2593, 0.7321], ["O", 0.6835, 0.8692, 0.7268], ["N", 0.4251, 0.7532, 0.8405], ["Hf", 0.3239, 0.4966, 0.6991], ["O", 0.4238, 0.9029, 0.7857], ["O", 0.0184, 0.5023, 0.9579], ["O", 0.7348, 0.7664, 0.8255], ["O", 0.6786, 0.8364, 0.671], ["O", 0.2442, 0.2716, 0.8976], ["Hf", 0.2478, 0.8651, 0.7557], ["Hf", 0.8546, 0.6809, 0.8086], ["Hf", 0.7751, 0.7695, 0.8704], ["O", 0.3868, 0.6674, 0.8972], ["Hf", 0.0471, 0.1801, 0.6992], ["O", 0.5329, 0.0151, 0.6717], ["Hf", 0.9962, 0.8325, 0.9345], ["Hf", 0.2605, 0.7649, 0.8209], ["O", 0.1386, 0.3187, 0.9566], ["Hf", 0.1006, 0.011, 0.8114], ["Hf", 0.7645, 0.1829, 0.758]]}, "definitions": "The barrier for holes is the channel's valence edge less the insulator's, and that for electrons is the insulator's conduction edge less the channel's. By our own rule, the glass's valence edge passes over one filled level for every 20 anions, which in oxides usually puts it 0.2 to 0.7 eV under the highest, and with nitrogen can put it further. Its conduction edge passes over up to as many empty levels that are spread over fewer than ten atoms.", "run_times": ["r²SCAN and HSE06 on the channel's crystal (4 atoms): 11 s on 16 vCPUs (Intel Xeon).", "melt, quench and vibrations of the glass with PET-MAD, 6 runs (103 atoms): 1,043 to 2,090 s each on 4 vCPUs (AMD EPYC, Intel Xeon).", "r²SCAN relaxation of the glass in the DFT code, 6 runs (103 atoms): 337 to 747 s each on 16 vCPUs (AMD EPYC, Intel Xeon).", "levels of the glass in the DFT code, once with HSE06 and twice with dielectric-dependent PBE0, 6 runs (103 atoms): 491 to 1,050 s each on 16 vCPUs (AMD EPYC, Intel Xeon).", "melt and quench of the insulator on the channel with PET-MAD, 10 runs (285 atoms): 901 to 3,392 s each on 16 vCPUs (AMD EPYC, Intel Xeon).", "r²SCAN relaxation of the stack in the DFT code, 10 runs (375 atoms): 395 to 2,029 s each on 16 vCPUs (AMD EPYC, Intel Xeon)."]}